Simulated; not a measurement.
{"formula": "Ba2ThO4", "space_group": "Pbam", "property": "effective masses", "method": {"name": "r²SCAN without spin–orbit coupling or phonons, as the bare bands' conductivity masses, averaged over each edge's carriers at 300 K", "program": "The DFT code and BoltzTraP2 26.3.1"}, "notes": ["A carrier's mass is the harmonic mean over directions.", "The distance to the next band is the least at one k-point, among the states within 0.1 eV of the edge.", "In reality an actinide's 5f bands are much changed by spin–orbit coupling and by correlation, which are left out, so the figures for any edge that is made of them are only a rough guide.", "Coordinates of k are in the reciprocal axes of the conventional cell.", "The remaining notes are on the crystal's structure and ground state.", "The gap in r²SCAN is typically 20 to 30% too narrow, by our tests.", "With spin–orbit coupling a gap in r²SCAN is usually too narrow, so it needn't be nearer the real one than the gap without."], "caution": "Some of these results are doubtful; see the notes after them.", "values": {"electron_mass_mₑ": 0.73, "electron_masses_by_direction_mₑ": {"along c": 0.51, "along b": 0.85, "along a": 1.0}, "electron_density_of_states_mass_mₑ": 0.74, "effective_density_of_conduction_states_at_300_K_per_cm3": 1.6e+19, "conduction_bottom_at": "Γ", "distance_to_the_next_conduction_band_eV": 0.51, "hole_mass_mₑ": 6.4, "hole_masses_by_direction_mₑ": {"along a": 4.7, "along c": 7.7, "along b": 8.2}, "hole_density_of_states_mass_mₑ": 9.4, "effective_density_of_valence_states_at_300_K_per_cm3": 7.2e+20, "valence_top_at": "zone-boundary point k = (0, 0, 0.5)", "distance_to_the_next_valence_band_eV": 0.0}, "structure": {"cell": {"a": 6.472, "b": 11.134, "c": 3.752}, "sites": [["Ba", "4g", 0.0554, 0.3217, 0], ["Th", "2b", 0, 0, 0.5], ["O", "4g", 0.2164, 0.0417, 0], ["O", "4h", 0.1413, 0.8125, 0.5]], "relaxed_in": "r²SCAN", "starting_structure": "a calculated one from the Alexandria database"}, "ground_state": {"method": "r²SCAN", "program": "dft", "energy_above_hull_meV_per_atom": 0, "magnetic_order": "none"}, "notes_on_the_results": {"on_the_method": {"known_error": "We have no test on bands as narrow as its holes', whose masses depend strongly on the functional, and whose real carriers often hop as small polarons."}}, "run_times": {"this_property": ["r²SCAN single point with band energies, 3 runs (14 atoms, 36 k-points): from 11 s (bands at 1 k-point) to 23 s (bands at 26 k-points) on 4 vCPUs, summing to 56 s.", "r²SCAN single point with band energies, 4 runs (14 atoms, 36 k-points): from 13 s (bands at 258 k-points) to 23 s (bands at 320 k-points) on 16 vCPUs (AMD EPYC), summing to 63 s.", "BoltzTraP2, band interpolation and Boltzmann transport (14 atoms, 8 bands, 504 irreducible k-points): 16 s on 4 vCPUs (AMD EPYC).", "Together these used 22 vCPU-minutes."]}}